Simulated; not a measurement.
{"material": "amorphous Si₆₈Al₂₁Y₁₁ oxide", "nominal_atomic_percent": {"Al": 7.39, "O": 64.79, "Si": 23.94, "Y": 3.87}, "how_its_cells_were_made": "The learned potential PET-MAD-S 1.6 cooled 6 melts of about 100 atoms (starting temperature 3900 to 4300 K) at 87 to 95 K/ps, with its pressure corrected to DFT's, to 45% of their starting temperature, and then to 300 K in a few ps. VASP, in r²SCAN+rVV10 without spin, then relaxed each glass's atoms and volume at 0 K. Springs kept the hot anions from pairing. So fast a quench leaves more disorder than a real glass has, and the composition may really crystallise or unmix.", "cell": "Number 3 of 6. One cell's values scatter about the glass's.", "atoms_in_the_cell": {"Al": 7, "O": 66, "Si": 24, "Y": 5}, "structure": {"method": "A learned potential's quench, last relaxed in r²SCAN+rVV10 by our DFT code.", "cubic_cell_side_angstrom": 11.206, "positions_angstrom": {"Al": [[9.3, 0.34, 2.48], [8.83, 3.55, 10.26], [4.87, 9.16, 10.18], [4.75, 9.87, 4.91], [4.93, 3.83, 10.87], [0.7, 6.39, 7.1], [8.87, 9.56, 6.85]], "O": [[1.97, 10.41, 1.8], [1.87, 6.96, 0.29], [6.71, 4.16, 7.58], [1.02, 8.16, 7.19], [10.81, 0.56, 1.52], [0.1, 2.11, 7.95], [1.98, 2.48, 10.42], [9.92, 7.59, 8.21], [0.48, 4.65, 0.35], [2.85, 0.49, 3.82], [8.91, 8.13, 2.14], [6.4, 9.53, 11.1], [9.91, 8.87, 5.67], [8.67, 3.99, 0.78], [7.17, 3.68, 2.96], [0.82, 10.36, 5.09], [4.98, 6.21, 8.02], [9.68, 10.7, 3.88], [7.5, 8.5, 6.81], [8.44, 10.93, 10.17], [2.33, 4.09, 4.77], [6.29, 0.94, 0.02], [0.35, 5.95, 8.85], [5.34, 2.96, 9.42], [1.12, 0.01, 10.65], [4.49, 0.24, 1.78], [3.88, 5.07, 10.28], [9.18, 2.06, 2.91], [2.33, 0.82, 8.41], [9.37, 4.83, 9.2], [6.52, 6.12, 5.94], [11.0, 9.29, 0.88], [7.93, 2.5, 9.15], [5.1, 8.28, 5.65], [7.44, 1.81, 4.92], [9.32, 6.28, 4.07], [7.5, 6.12, 2.11], [5.37, 7.33, 10.35], [8.0, 10.89, 1.57], [6.28, 4.75, 0.42], [9.0, 3.86, 4.92], [4.09, 9.49, 3.35], [4.64, 9.33, 8.5], [10.97, 6.69, 1.69], [4.45, 4.4, 6.23], [3.27, 9.08, 10.93], [6.26, 1.58, 7.28], [2.36, 5.95, 6.68], [3.28, 10.22, 5.91], [0.84, 8.69, 9.67], [6.05, 10.9, 5.35], [8.31, 0.06, 6.82], [1.46, 2.79, 2.51], [11.13, 4.44, 3.63], [2.22, 3.44, 7.4], [3.8, 0.53, 10.54], [10.22, 2.5, 10.43], [7.21, 7.87, 4.17], [4.48, 2.69, 0.84], [2.0, 5.4, 2.43], [2.96, 7.21, 9.18], [10.28, 10.04, 8.04], [10.84, 5.49, 6.08], [0.01, 8.59, 3.41], [1.81, 1.36, 5.93], [9.19, 6.98, 10.55]], "Si": [[10.69, 9.66, 4.53], [1.08, 5.89, 1.18], [7.34, 10.91, 0.11], [5.68, 5.19, 6.93], [10.11, 5.03, 4.75], [2.18, 8.06, 10.38], [4.76, 1.16, 0.5], [6.64, 7.73, 5.71], [8.25, 7.09, 3.24], [6.99, 0.74, 6.08], [2.18, 11.19, 5.19], [9.95, 6.33, 9.28], [8.18, 2.83, 3.96], [2.33, 0.97, 10.04], [4.34, 6.37, 9.52], [7.36, 4.52, 1.59], [6.5, 2.74, 8.37], [10.58, 8.2, 2.0], [1.6, 1.88, 7.41], [11.16, 8.71, 8.3], [1.55, 4.12, 3.36], [3.34, 10.71, 2.62], [0.66, 10.69, 0.91], [2.84, 4.46, 6.24]], "Y": [[10.84, 2.83, 1.44], [7.35, 7.47, 0.2], [3.45, 8.33, 7.19], [0.63, 3.79, 9.49], [9.58, 0.88, 8.83]]}}, "density": {"method": "The volume that VASP's r²SCAN+rVV10 gave after the learned potential's quench.", "known_error": "It was 4% from the measured density (root mean square) in 45 oxide glasses and dense films.", "g_per_cm3": 2.79}, "thermal_conductivity": {"method": "Calculated by the harmonic theory of Allen and Feldman, in r²SCAN+rVV10 without spin, by our plane-wave PAW DFT code. That relaxed the cell's atoms again at its volume, to 0.003 eV/Å, and found its force constants by perturbation theory, at 500 eV and Γ. They were interpolated to 4×4×4 wavevectors, with the long-ranged forces of the Born charges. A mode's diffusivity sums its couplings to the others by the heat flux, and we gave that sum's delta function a Gaussian's standard deviation of 1.4 meV, which is four spacings of the lower half of the modes. The modes have Bose–Einstein statistics, and the structure is frozen at every temperature. Anharmonicity, the long free paths of sound waves, any electrons' heat and a film's interfaces are left out.", "known_error": "It usually reads low, and it failed its check on films. For about 55 bulk oxide glasses at room temperature, it gave a median 0.8 of the measured value, and 0.65 to 1.1 for eight in ten. About a quarter of those were measured as diffusivities, which we multiplied by our own heat capacities. For 19 oxide and nitride films the median was 0.8 too, but that range was 0.5 to 1.6, and it predicted the changes between one laboratory's films no better than assuming none. In–Zn and In–Ga–Zn oxides read 0.45 to 0.75, and no oxide of Hf or Zr could be checked. Other temperatures are nearly unchecked, and the cold values can be much lower still, as Si₃N₄'s was at 100 K.", "at_300_k_w_per_m_k": 0.822, "along_x_y_and_z_at_300_k_w_per_m_k": [0.786, 0.821, 0.858], "by_temperature_w_per_m_k": {"100 K": 0.409, "150 K": 0.568, "200 K": 0.679, "250 K": 0.76, "300 K": 0.822, "400 K": 0.906, "500 K": 0.959, "600 K": 0.994}}, "dielectric_response": {"method": "Perturbation theory in r²SCAN+rVV10 by our DFT code, on a shifted 2×2×2 mesh, with the ions' part from the harmonic modes at Γ. One soft mode can dominate that part in a cell.", "known_error": "These weren't themselves checked against measurements. In 356 oxide cells both constants were a median 2% above those of a method in VASP, whose static constant erred by about 25% against measured oxides. That one was 1.6 to 1.8 times too high for five of nine films with much La or Zr, and only 0.4 to 0.6 of the four highest measured constants, those of Nb₂O₅, SrTa₂O₆, LaLuO₃ and a bismuth borate.", "electronic_dielectric_constant": 2.47, "static_dielectric_constant": 5.8, "mean_born_charges_e": {"Al": 2.67, "O": -1.72, "Si": 3.23, "Y": 3.46}}, "run_times": ["r²SCAN+rVV10 relaxation, perturbation theory with a field and Allen–Feldman sums in our DFT code (102 atoms): 415 s on 16 vCPUs (AMD EPYC)."]}